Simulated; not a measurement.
{"formula": "Sc3RuB7", "space_group": "Cmcm", "property": "Bader charges", "method": {"name": "r²SCAN, with Bader's analysis of the density", "program": "our DFT code", "known_error": "In our tests on over 100 crystals, our DFT code's and VASP's mean charges of an element differed by 0.01 e in the median, and by about 0.3 e at most, in perchlorates, where our DFT code's match a calculation with all the electrons."}, "notes": ["Sites are numbered by element in the order of the structure's list, and are given only where an element's atoms differ by 0.05 e or more.", "A Bader charge is not an oxidation state: in a salt it's usually smaller, and in an alloy it also counts how the atoms share the space.", "Our own script averages the atoms' charges, and gives any maximum of the density on a bond between two like atoms of a non-metal or metalloid to those atoms.", "Electrons between the atoms, as in an electride, count as an atom's unless the density has a maximum there."], "values": {"mean_charges_e": {"Sc": 1.61, "Ru": -0.02, "B": -0.69}, "charges_of_unlike_sites_e": {"B1": -0.98, "B2": -0.84, "B3": -0.54, "B4": -0.53}, "mean_basin_volumes_Å3": {"Sc": 9.8, "Ru": 13.5, "B": 9.8}}, "structure": {"cell": {"a": 3.35, "b": 14.869, "c": 8.981}, "sites": [["Sc", "4c", 0, 0.2466, 0.25], ["Sc", "8f", 0, 0.1067, 0.5573], ["Ru", "4c", 0, 0.0513, 0.25], ["B", "4c", 0, 0.4459, 0.25], ["B", "8f", 0, 0.2719, 0.5334], ["B", "8f", 0, 0.3668, 0.6502], ["B", "8f", 0, 0.483, 0.5938]], "relaxed_in": "r²SCAN", "starting_structure": "a calculated one from the Open Quantum Materials Database"}, "ground_state": {"method": "r²SCAN", "program": "our DFT code", "energy_above_hull_meV_per_atom": 23, "magnetic_order": "none"}, "run_times": {"this_property": ["Our DFT code, r²SCAN single point with Bader charges (22 atoms, 450 k-points): 20 s on 16 vCPUs (AMD EPYC)."]}}